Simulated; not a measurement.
{"formula": "BiAlS3", "space_group": "P2_1/c", "property": "phonon spectrum", "method": {"name": "harmonic phonons by finite displacements in r²SCAN+rVV10", "program": "The DFT code for the forces and phonopy 4.13 for the dynamical matrices, with our own scripts for the force constants, their interpolation and the sums", "known_error": "In our tests of r²SCAN on insulators without moments, the highest optical frequency at Γ, without any longitudinal shift, was typically 1.3% from the measured one (91 crystals) and the entropy at 298 K 1.2% (62), with nine in ten within about 6 and 4%, but one soft polar mode was 30% too low. Those tests had phonopy's usual interpolation, and not this one, which hasn't been tested against measurement. It's least sure for the softest sound waves, which it can make too stiff or too soft, and so for the displacements, above all in layers, chains or molecules."}, "notes": ["The force constants are from frozen waves at 8 distinct wavevectors, on a superlattice that is at least 12 Å across.", "The LO–TO splitting is from Born charges and ε∞ found by perturbation theory with r²SCAN.", "The optical frequencies at Γ are without the shift of the longitudinal modes.", "The sums over the modes are given whether or not the crystal survives to each temperature, and leave out anharmonicity and thermal expansion.", "An instability between the calculated wavevectors could be missed, as could a weak one to a uniform strain.", "The Debye temperature is that of a Debye spectrum with the same mean frequency, and can lie far from the usual one, which rests on the sound waves.", "Wavevectors q are in the reciprocal axes of the conventional cell.", "The vibrations are calculated without spin–orbit coupling, which can shift them with such heavy atoms.", "The remaining notes are on the crystal's structure and ground state.", "Without spin–orbit coupling, the gap in r²SCAN+rVV10 of a compound of Pb, Bi or Po can be far wider than the real one, as it is in PbTe and Bi₂Te₃.", "With spin–orbit coupling a gap in r²SCAN+rVV10 is usually too narrow, so it needn't be nearer the real one than the gap without."], "structure": {"cell": {"a": 8.259, "b": 6.113, "c": 10.241, "beta": 113.94}, "sites": [["Bi", "4e", 0.2001, 0.2395, 0.2179], ["Al", "4e", 0.4157, 0.736, 0.9403], ["S", "4e", 0.1366, 0.6571, 0.7703], ["S", "4e", 0.3059, 0.0842, 0.9775], ["S", "4e", 0.4667, 0.5604, 0.1517]], "relaxed_in": "r²SCAN+rVV10", "starting_structure": "a calculated one from the Alexandria database"}, "values": {"has_imaginary_modes": false, "highest_frequency_cm-1": 460, "optical_frequencies_at_gamma_cm-1": [31, 48, 50, 57, 64, 68, 72, 74, 74, 85, 94, 106, 108, 109, 118, 129, 142, 151, 162, 163, 175, 192, 201, 202, 213, 214, 220, 224, 231, 249, 251, 256, 262, 267, 272, 277, 283, 290, 295, 300, 304, 309, 319, 321, 328, 329, 332, 335, 342, 375, 382, 393, 407, 407, 411, 418, 447], "highest_longitudinal_frequency_at_gamma_cm-1": 460, "frequencies_at_zone_boundary_cm-1": {"q = (1/2, 0, 0)": [23, 38, 41, 46, 46, 47, 56, 57, 62, 65, 73, 82, 91, 96, 109, 112, 125, 126, 135, 140, 153, 159, 170, 171, 198, 202, 209, 210, 217, 222, 230, 232, 253, 254, 255, 267, 267, 279, 283, 284, 286, 293, 295, 308, 314, 319, 324, 328, 330, 330, 333, 337, 378, 386, 389, 401, 414, 425, 426, 444], "q = (0, 0, 1/2)": [25, 25, 38, 38, 41, 41, 62, 62, 70, 70, 75, 75, 84, 84, 110, 110, 119, 119, 131, 131, 152, 152, 173, 173, 201, 201, 207, 207, 218, 218, 228, 228, 250, 250, 262, 262, 269, 269, 284, 284, 290, 290, 304, 304, 316, 316, 323, 323, 334, 334, 338, 338, 386, 386, 397, 397, 414, 414, 447, 447], "q = (0, 1/2, 0)": [36, 36, 48, 48, 55, 55, 64, 64, 68, 68, 77, 77, 100, 100, 114, 114, 120, 120, 129, 129, 156, 156, 178, 178, 193, 193, 198, 198, 214, 214, 228, 228, 239, 239, 257, 257, 276, 276, 286, 286, 307, 307, 309, 309, 319, 319, 325, 325, 337, 337, 348, 348, 372, 372, 401, 401, 416, 416, 430, 430], "q = (1/2, 0, 1/2)": [40, 40, 42, 42, 48, 48, 61, 61, 65, 65, 78, 78, 97, 97, 109, 109, 122, 122, 135, 135, 155, 155, 173, 173, 192, 192, 216, 216, 219, 219, 233, 233, 254, 254, 267, 267, 269, 269, 283, 283, 286, 286, 304, 304, 313, 313, 327, 327, 332, 332, 334, 334, 389, 389, 405, 405, 416, 416, 426, 426], "q = (1/2, 1/2, 0)": [41, 41, 47, 47, 53, 53, 62, 62, 74, 74, 81, 81, 96, 96, 106, 106, 117, 117, 135, 135, 160, 160, 178, 178, 183, 183, 196, 196, 214, 214, 228, 228, 240, 240, 255, 255, 274, 274, 287, 287, 308, 308, 312, 312, 317, 317, 327, 327, 334, 334, 343, 343, 370, 370, 394, 394, 417, 417, 438, 438], "q = (0, 1/2, 1/2)": [43, 43, 47, 47, 54, 54, 58, 58, 70, 70, 77, 77, 101, 101, 116, 116, 120, 120, 128, 128, 156, 156, 178, 178, 194, 194, 195, 195, 221, 221, 226, 226, 242, 242, 257, 257, 277, 277, 283, 283, 307, 307, 307, 307, 322, 322, 323, 323, 338, 338, 344, 344, 380, 380, 391, 391, 422, 422, 428, 428], "q = (1/2, 1/2, 1/2)": [44, 44, 45, 45, 59, 59, 61, 61, 76, 76, 77, 77, 102, 102, 110, 110, 119, 119, 120, 120, 155, 155, 177, 177, 194, 194, 197, 197, 219, 219, 225, 225, 240, 240, 257, 257, 275, 275, 283, 283, 308, 308, 309, 309, 319, 319, 323, 323, 336, 336, 343, 343, 376, 376, 393, 393, 422, 422, 427, 427]}, "dispersion_cm-1": {"(ζ, 0, 0)": {"ζ = 0": [0, 0, 0, 31, 48, 50, 58, 64, 72, 74, 75, 85, 94, 94, 106, 108, 109, 118, 129, 146, 151, 163, 175, 179, 192, 201, 202, 213, 214, 224, 228, 231, 251, 254, 256, 263, 267, 277, 278, 283, 290, 295, 300, 305, 309, 319, 321, 328, 329, 332, 335, 342, 378, 382, 393, 407, 407, 418, 447, 453], "ζ = 1/4*": [15, 25, 37, 40, 47, 51, 58, 62, 67, 68, 69, 87, 89, 93, 109, 112, 118, 120, 132, 142, 152, 160, 171, 175, 198, 201, 206, 212, 222, 223, 225, 231, 252, 254, 255, 264, 267, 278, 278, 285, 289, 292, 300, 306, 313, 315, 326, 327, 329, 331, 334, 340, 378, 384, 391, 405, 415, 415, 437, 450], "ζ = 1/2": [23, 38, 41, 46, 46, 47, 56, 57, 62, 65, 73, 82, 91, 96, 109, 112, 125, 126, 135, 140, 153, 159, 170, 171, 198, 202, 209, 210, 217, 222, 230, 232, 253, 254, 255, 267, 267, 279, 283, 284, 286, 293, 295, 308, 314, 319, 324, 328, 330, 330, 333, 337, 378, 386, 389, 401, 414, 425, 426, 444]}, "(0, ζ, 0)": {"ζ = 0": [0, 0, 0, 31, 48, 51, 57, 64, 68, 72, 74, 76, 85, 95, 106, 108, 111, 118, 136, 142, 151, 162, 163, 177, 192, 201, 204, 213, 214, 220, 224, 231, 249, 251, 263, 266, 267, 272, 277, 283, 291, 300, 304, 309, 315, 319, 321, 328, 332, 335, 342, 375, 382, 385, 393, 407, 411, 411, 418, 447], "ζ = 1/4*": [25, 32, 36, 39, 53, 57, 63, 64, 66, 68, 78, 81, 89, 100, 107, 107, 116, 118, 138, 142, 147, 151, 169, 179, 191, 198, 206, 209, 215, 217, 222, 228, 246, 256, 260, 262, 268, 270, 273, 289, 299, 299, 311, 313, 315, 320, 320, 328, 331, 337, 344, 371, 372, 378, 397, 406, 412, 413, 422, 440], "ζ = 1/2": [36, 36, 48, 48, 55, 55, 64, 64, 68, 68, 77, 77, 100, 100, 114, 114, 120, 120, 129, 129, 156, 156, 178, 178, 193, 193, 198, 198, 214, 214, 228, 228, 239, 239, 257, 257, 276, 276, 286, 286, 307, 307, 309, 309, 319, 319, 325, 325, 337, 337, 348, 348, 372, 372, 401, 401, 416, 416, 430, 430]}, "(0, 0, ζ)": {"ζ = 0": [0, 0, 0, 31, 48, 50, 57, 64, 70, 72, 74, 75, 85, 94, 106, 108, 109, 123, 129, 143, 151, 163, 169, 175, 192, 201, 202, 213, 214, 220, 224, 231, 249, 251, 256, 263, 267, 277, 283, 286, 290, 295, 300, 309, 309, 319, 325, 328, 329, 332, 335, 342, 382, 382, 393, 407, 407, 418, 447, 448], "ζ = 1/4*": [15, 21, 23, 29, 47, 50, 57, 67, 70, 71, 73, 74, 82, 91, 108, 109, 114, 122, 129, 138, 152, 158, 170, 176, 194, 202, 205, 213, 215, 216, 226, 230, 248, 254, 256, 265, 266, 274, 282, 287, 289, 293, 301, 307, 312, 319, 324, 325, 332, 334, 335, 341, 382, 388, 391, 404, 409, 417, 446, 447], "ζ = 1/2": [25, 25, 38, 38, 41, 41, 62, 62, 70, 70, 75, 75, 84, 84, 110, 110, 119, 119, 131, 131, 152, 152, 173, 173, 201, 201, 207, 207, 218, 218, 228, 228, 250, 250, 262, 262, 269, 269, 284, 284, 290, 290, 304, 304, 316, 316, 323, 323, 334, 334, 338, 338, 386, 386, 397, 397, 414, 414, 447, 447]}}, "density_of_states": {"bin_width_cm-1": 25, "percent_of_modes": [0, 7, 10, 5, 8, 4, 5, 4, 8, 4, 8, 6, 10, 8, 1, 5, 4, 3, 0]}, "mean_frequency_cm-1": 219, "mean_frequency_by_element_cm-1": {"Bi": 78, "Al": 294, "S": 242}, "debye_temperature_of_the_mean_frequency_K": 421, "widest_gap_cm-1": 0, "zero_point_energy_meV_per_atom": 40.8, "vibrational_free_energy_meV_per_atom": {"50 K": 40, "100 K": 36, "200 K": 19, "298 K": -7, "600 K": -130, "1000 K": -351}, "vibrational_entropy_J_per_K_mol_atoms": {"50 K": 4.1, "100 K": 10.5, "200 K": 21.8, "298 K": 30.2, "600 K": 46.6, "1000 K": 59.1}, "isochoric_heat_capacity_J_per_K_mol_atoms": {"50 K": 6.2, "100 K": 12.6, "200 K": 19.7, "298 K": 22.3, "600 K": 24.2, "1000 K": 24.7}, "isochoric_specific_heat_at_298_K_J_per_g_K": 0.335, "mean_on_site_force_constant_N_per_m": {"Bi": 114, "Al": 159, "S": 128}, "rms_displacement_along_one_axis_at_298_K_Å": {"Bi": 0.113, "Al": 0.105, "S": 0.109}, "rms_displacement_along_one_axis_at_0_K_Å": {"Bi": 0.037, "Al": 0.054, "S": 0.054}, "rms_displacement_by_axis_at_298_K_Å": {"Bi": {"a": 0.124, "b": 0.106, "c": 0.114}, "Al": {"a": 0.108, "b": 0.091, "c": 0.121}, "S": {"a": 0.103, "b": 0.099, "c": 0.128}}}, "ground_state": {"method": "r²SCAN+rVV10", "program": "dft", "energy_above_hull_meV_per_atom": 51, "magnetic_order": "none"}, "notes_on_the_results": {"notes": ["For the interpolation, each force constant, apart from the dipoles' part, which is summed by Ewald's method, is shared among its pair's periodic images, with weights that fall as the seventh power of their distance, and the shares are then adjusted to meet Born and Huang's conditions of rotational invariance and zero stress. That leaves the modes at the superlattice's own wavevectors as they were calculated.", "The zone's boundary is listed only where a wave doubles the cell. The softest mode there has 56% of its kinetic energy on Bi, 33% on S and 10% on Al.", "The spectrum has no gap wider than 6 cm⁻¹.", "The dispersion's lines are in the reciprocal axes of the conventional cell, and run from Γ up to the wave that doubles the primitive cell. A point with * is interpolated, which is least sure for the lowest branches, and can make a real mode imaginary, or an imaginary one real. At ζ = 0 the longitudinal modes have their shift for that direction."]}, "run_times": {"this_property": ["r²SCAN+rVV10 single point, 138 runs: from 15 s (20 atoms, 64 k-points) to 56 s (40 atoms, 32 k-points) on 16 vCPUs (AMD EPYC), summing to 76 min.", "r²SCAN DFPT permittivity and Born charges with their ground state (20 atoms, 36 k-points, further k-points of its own for the field's response): 25 s on 16 vCPUs (AMD EPYC).", "phonopy, phonon spectrum and thermal properties from given force constants (20 atoms): 5 s on 4 vCPUs (AMD EPYC).", "phonopy, phonon spectrum and thermal properties from given force constants (20 atoms): 34 s on 1 vCPU (Intel Xeon).", "phonopy, phonon density of states from given force constants (20 atoms): 8 s on 1 vCPU (Intel Xeon).", "phonopy, phonon dispersion from given force constants (20 atoms): 1 s on 1 vCPU (Intel Xeon).", "Together these used 20 vCPU-hours."]}}